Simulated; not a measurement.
{"property": "capture of carriers at a defect's level", "host": "wurtzite AlN", "formula": "AlN", "space_group": "P6_3mc", "defect": "B on a site of Al next to Sc on a site of Al", "symbol": "B_Al–Sc_Al", "level": "(0/-1)", "series": ["Capture at the levels of B_Al–Sc_Al in wurtzite AlN", "Capture at the (0/-1) level of B_Al in wurtzite AlN, alone and with a neighbouring defect", "Capture at the (0/-1) level of Sc_Al in wurtzite AlN, alone and with a neighbouring defect"], "method": "Every value is calculated by DFT, and not measured, in our plane-wave PAW DFT code. Each is under its method's name: the screened hybrid HSE06; DD-r²SCAN, which is r²SCAN with a share of 1/ε∞ = 0.236 of unscreened exact exchange; the middle-range hybrid HISS; or plain r²SCAN, whose gap is too narrow. The cell has 160 sites, on r²SCAN's lattice, with one mean-value k-point and smooth cutoffs centred on 480 eV (HSE06 and HISS) and 510 eV (DD-r²SCAN and r²SCAN). Each charge's start came from a search of many sites, shapes and spins in r²SCAN and HSE06, on an earlier build. HSE06 relaxed those starts. To find two states that a downhill path joins, one charge's structure is then given the other charge and relaxed. Each method relaxed both states at those spins, and followed each along the line through the minima, with closed shells kept unpolarised. Lower electronic states were searched for at both minima's structures, and not at the other points. The points take a looser SCF tolerance than the default, which moved a test's energy by under 0.2 meV. Where the carrier leaves its orbital on the defect, the difference of the two curves is extended as a straight line. Levels have Kumagai and Oba's correction (Phys. Rev. B 89, 195205), and count from that method's own band edges. The ions beyond the cell are added, as a second vibration that a point charge displaces, to the relaxation energies, Huang–Rhys factors, light, barriers and cross-sections. Cross-sections follow Alkauskas, Yan and Van de Walle (Phys. Rev. B 90, 075202), on each method's anharmonic curves. All take HSE06's electron–phonon coupling with the bands within 26 meV of the edge, uncorrected for the cell's charge, and a point charge's Sommerfeld factor at HSE06's harmonic mean mass. That analysis is by our own code. There is no spin–orbit coupling, dispersion term, vibrational entropy or narrowing of the gap by vibrations.", "lab_check": {"result": "This kind missed most of the marks that were set before it was compared with measurements. Only its levels passed. The figures are HSE06's, mostly for Si, Ge and GaN, and no gate oxide or silicon nitride was checked.", "levels": "Passed in HSE06 and DD-r²SCAN, and missed in the other two. 55 of 57 were found, and missed by 0.13 eV on average (10% of the gap), and by up to 0.67. DD-r²SCAN's missed by 0.13, HISS's by 0.18 and r²SCAN's by 0.28. Differences within a host missed by 0.14 eV, which is 90% of their mean size, though those over 0.2 eV had the right sign in 93% of pairs. The only three in oxides (Ga₂O₃ and ZnO) were all about 0.4 eV too shallow (34 to 71% of their depth). HSE06's gaps of GaN and AlN are 8% too narrow, and the other hybrids' 5 to 16% too wide. Oxides' gaps may be further off.", "relaxation_energies": "Missed. 20 were too large by 0.17 eV on average (53% of the measured mean), as an offset and not a factor, and the other hybrids' were larger still. In GaN about 0.07 eV of that comes from how the measured ones are defined. Changes within a host were good to 28%, and those over 0.1 eV had the right sign in 96% of pairs. Ten phonon energies were 37% too low, largely as they leave out the ions beyond the cell.", "light": "Missed. All 16 energies were too low, by 0.45 eV on average (17%; DD-r²SCAN's missed by 12% and HISS's by 11%) and by up to 1.3 in ZnO, though changes over 0.2 eV within a host all had the right sign. Ten widths in GaN were within 11% on average, but their order was unreliable.", "cross_sections": "Missed badly. 30 of 44 got a value. The 16 that release under three times their relaxation energy were off by a median factor of 10, and by up to 10⁵. The other 14 were off by a median factor of about 6,000, and by up to 10¹⁰ or more, nearly all too low, as were all 7 at attractive centres.", "barriers": "Missed. The cross-sections' own had a value for only 11, which missed by 0.02 eV on average, or as much as their size. Of the 16 classical barriers on the curves, 8 were under 0.1 eV, and the rest were 0.12 to 2.3 eV. So a high barrier or a small cross-section here doesn't show that the real capture is slow."}, "known_error": "A random sample, of 69 levels of 25 defects, was repeated in HSE06 in a cell about twice as large, at one k-point. In gaps over 2 eV the levels moved by 0.3% of the gap on average, the relaxation energies by 1.5% of their mean and the barriers by 5% of theirs. In narrower gaps those were 1.3%, 7% and 27%, the last mostly in a few cases. Cross-sections typically moved under twofold, but at worst by over 10⁵ (in Ge). By the later, fuller set of those repeats, about one in nine distances between the minima, and one in seven Huang–Rhys factors, moved by 10% or more. Searching 26 crossings in all coordinates changed their barriers by about 20% of their mean, and lowered 5 by over 0.1 eV. In a small cell, VASP's HSE06 repeated 172 sums of the two relaxation energies to 0.3% of their mean in the wider gaps, and to 0.5% in the narrower. In one more it ended in another electronic state, and was 55% higher. A barrier that rests on an extended curve is rough. Searching 61 defects again, with three times the random moves, found a lower state at 7 of their 183 stable charges (4%).", "definitions": "Q is the mass-weighted distance along the straight line from the higher charge's minimum (x = 0) to the lower's (x = 1). A charge's relaxation energy is its energy at the other's structure above its own minimum. Its phonon energy is from the cell's curvature along Q about that minimum, and its Huang–Rhys factor counts the phonons in its relaxation. A barrier on the curves is the least classical energy at which the two states meet, with the carrier at its band's edge. Tunnelling or a crossing off the line can make a real activation energy far lower, and a repulsive centre's field adds to it. Marcus's is (released − λ)²/4λ, for the mean relaxation energy λ, where the two are within twofold. A capture is inverted if it releases more than the final charge's relaxation energy. Light's energies are vertical ones, between the level and that band's edge. They're given where they lie in the gap and both charges keep the carrier on the defect, and don't show that it glows. A width is at half height, for a Gaussian. It takes one vibration along the line for all those in the cell, and so is narrower than they would give wherever soft and stiff ones both take part. A cross-section is for direct capture by many phonons alone, into one final structure, and is the coefficient over √(3kT/m), with the density-of-states mass. It leaves out capture through excited or hydrogen-like states, other vibrations, Auger capture and light, so a real one can be far larger. The carrier is taken to be in its band, though many oxides trap holes by themselves. A host's atom between the sites, with an empty site beside it, has sometimes just swung aside by about 1 Å, with its bonds whole. A small v is a vacancy.", "band_gap_eV": {"HSE06": 5.59, "DD-r²SCAN": 6.65, "HISS": 6.62, "r²SCAN": 4.91}, "level_above_valence_band_eV": {"HSE06": 5.51, "DD-r²SCAN": 6.06, "HISS": 6.1, "r²SCAN": 4.9}, "distance_between_the_minima_u½Å": {"HSE06": 1.42, "DD-r²SCAN": 1.46, "HISS": 1.41, "r²SCAN": 1.44}, "longest_move_of_an_atom_Å": {"HSE06": 0.13, "DD-r²SCAN": 0.13, "HISS": 0.13, "r²SCAN": 0.12}, "part_of_each_relaxation_energy_from_ions_beyond_the_cell_eV": 0.2, "states": [{"charge": 0, "net_spin_μB": 0, "structure_in_HSE06": "One B lies on a 4-fold site of Al, with 4 N at 1.62 to 1.71 Å. One Sc lies on a 4-fold site of Al, with 4 N at 2.02 to 2.08 Å. Those two atoms are 3.09 Å apart.", "relaxation_energy_eV": {"HSE06": 0.98, "DD-r²SCAN": 1.05, "HISS": 1.02, "r²SCAN": 0.99}, "phonon_energy_meV": {"HSE06": 56, "DD-r²SCAN": 57, "HISS": 58, "r²SCAN": 56}, "Huang_Rhys_factor": {"HSE06": 16.0, "DD-r²SCAN": 17.0, "HISS": 16.0, "r²SCAN": 16.0}}, {"charge": -1, "net_spin_μB": 1, "structure_in_HSE06": "One B lies on a 4-fold site of Al, with 4 N at 1.54 to 1.72 Å. One Sc lies on a 4-fold site of Al, with 5 N at 2.08 to 2.86 Å. Those two atoms are 3.14 Å apart.", "relaxation_is_a_rough_one_from_an_extended_curve_in": "r²SCAN", "relaxation_energy_eV": {"HSE06": 0.8, "DD-r²SCAN": 0.9, "HISS": 0.87, "r²SCAN": 0.82}, "phonon_energy_meV": {"HSE06": 54, "DD-r²SCAN": 56, "HISS": 57, "r²SCAN": 54}, "Huang_Rhys_factor": {"HSE06": 13.0, "DD-r²SCAN": 14.0, "HISS": 14.0, "r²SCAN": 13.0}}], "electron_capture": {"reaction": "B_Al–Sc_Al(0) + e⁻ → B_Al–Sc_Al(-1)", "centre": "neutral", "energy_released_eV": {"HSE06": 0.08, "DD-r²SCAN": 0.59, "HISS": 0.51, "r²SCAN": 0.0}, "barrier_on_the_curves_eV": {"DD-r²SCAN": 0.03, "HISS": 0.04}, "Marcus's_barrier_eV": {"HSE06": 0.18, "DD-r²SCAN": 0.04, "HISS": 0.05, "r²SCAN": 0.23}, "absorbed_light_that_frees_the_carrier_eV": {"HSE06": 1.06, "DD-r²SCAN": 1.64, "HISS": 1.53, "r²SCAN": 0.99}, "direct_multiphonon_cross_section_at_300_K_cm²": {"HSE06": 5.5e-17, "DD-r²SCAN": 1.9e-14, "HISS": 1.2e-14, "r²SCAN": 9.9e-18}, "its_range_among_the_hybrids_in_decades": 2.5, "in_HSE06": {"coupling_eV_per_u½Å": 0.14, "coupling_taken_at": "B_Al–Sc_Al(-1)", "Sommerfeld_factor_at_300_K": 1.0, "coefficient_at_300_K_cm³_per_s": 1.2e-09, "cross_section_cm²": {"150 K": 1e-17, "450 K": 1.8e-16}, "its_activation_energy_near_300_K_eV": 0.08}}, "hole_capture": {"reaction": "B_Al–Sc_Al(-1) + h⁺ → B_Al–Sc_Al(0)", "centre": "attractive", "energy_released_eV": {"HSE06": 5.51, "DD-r²SCAN": 6.06, "HISS": 6.1, "r²SCAN": 4.9}, "barrier_on_the_curves_eV": {"HSE06": "over 2.5", "DD-r²SCAN": "over 2.5", "HISS": "over 2.5", "r²SCAN": "over 2.5"}, "Marcus's_barrier_eV": {"HSE06": "over 2.5", "DD-r²SCAN": "over 2.5", "HISS": "over 2.5", "r²SCAN": "over 2.5"}, "emitted_light_eV": {"HSE06": 4.53, "DD-r²SCAN": 5.01, "HISS": 5.09, "r²SCAN": 3.91}, "its_width_at_0_K_eV": {"HSE06": 0.62, "DD-r²SCAN": 0.64, "HISS": 0.64, "r²SCAN": 0.62}, "doubts_on_the_cross_section": "In HSE06 the capture releases over three times its relaxation energy, where one vibration gives far too little, and other routes usually take over. An attractive centre often captures much faster through its hydrogen-like states.", "direct_multiphonon_cross_section_at_300_K_cm²": {"HSE06": "under 1e-24", "DD-r²SCAN": "under 1e-24", "HISS": "under 1e-24", "r²SCAN": "under 1e-24"}, "in_HSE06": {"coupling_eV_per_u½Å": 0.0045, "coupling_taken_at": "B_Al–Sc_Al(0)", "Sommerfeld_factor_at_300_K": 16.0}}, "agreement_between_methods": {"the_level_lies": {"in the gap's upper half": "HSE06, DD-r²SCAN, HISS and r²SCAN"}, "the_lower_barrier_on_the_curves_is": {"the electron's": "HSE06, DD-r²SCAN, HISS and r²SCAN"}, "the_electron's_capture_is": {"not inverted": "HSE06, DD-r²SCAN, HISS and r²SCAN"}, "the_hole's_capture_is": {"inverted": "HSE06, DD-r²SCAN, HISS and r²SCAN"}, "range_of_λ_among_the_hybrids_as_percent_of_its_mean": 9}, "atoms_in_HSE06": {"orbital_that_takes_the_carrier": "By Löwdin's projections at x = 0.5 and one k-point, which can make like atoms differ, it has 46% on Sc1 (mostly d) and 8% on Al1 (mostly p), and 7% on the half of the atoms that is furthest from the defect.", "bonds_and_near_distances_that_change_most_Å_from_0_to_-1": ["N1–B1 1.619 → 1.541", "N7–Sc1 2.067 → 2.139", "N5–Sc1 2.023 → 2.083", "N8–Sc1 2.915 → 2.863", "N9–Al1 1.857 → 1.906", "Al2–N6 1.866 → 1.821"], "columns": "atom | place at x = 0, in Å from the defect's middle | move to x = 1, in Å | moments at x = 0 and 1, in μB | Bader charges likewise", "nearest_atoms": ["B1 | -0.79 -1.33 0.05 | -0.01 -0.04 0.02 | 0.00 0.02 | 2.17 2.18", "Sc1 | 0.79 1.33 -0.05 | -0.07 0.04 -0.08 | 0.00 0.34 | 1.94 1.70", "N1 | -0.87 0.18 -0.53 | -0.03 -0.12 0.04 | 0.00 0.06 | -2.27 -2.43", "N2 | -2.13 -2.14 -0.48 | -0.02 -0.04 0.01 | 0.00 0.00 | -2.39 -2.40", "N3 | -0.75 -1.31 1.72 | 0.00 -0.03 0.02 | 0.00 0.00 | -2.40 -2.40", "N4 | 0.64 -2.10 -0.49 | 0.01 -0.03 0.01 | 0.00 0.00 | -2.38 -2.38", "N5 | 2.51 0.42 -0.60 | 0.00 0.00 -0.02 | 0.00 0.01 | -2.33 -2.37", "N6 | 0.82 3.31 -0.60 | 0.04 0.09 0.02 | 0.00 0.04 | -2.35 -2.41", "N7 | 0.82 1.38 2.02 | -0.01 0.01 -0.01 | 0.00 0.01 | -2.35 -2.38", "N8 | 0.80 1.37 -2.96 | 0.04 -0.01 -0.03 | 0.00 0.04 | -2.48 -2.53", "Al1 | -0.78 0.41 -2.44 | 0.01 0.06 0.07 | 0.00 0.11 | 2.48 2.42", "N9 | -0.74 -1.33 -3.10 | 0.00 0.03 0.02 | 0.00 0.00 | -2.48 -2.48", "Al2 | 2.38 4.11 0.03 | 0.03 0.03 0.01 | 0.00 0.01 | 2.48 2.48"]}, "curves_in_HSE06": {"columns": "x | Q in u½Å | the cell's energy in eV above its own minimum, of B_Al–Sc_Al(0) | of B_Al–Sc_Al(-1). Brackets mark a point that the curve leaves out, as one charge's electrons are changing their state there or before it, and a dash one that wasn't obtained.", "points": ["-1.88 | -2.66 | 2.595 | –", "-1.37 | -1.94 | 1.396 | –", "-0.89 | -1.26 | 0.596 | –", "-0.43 | -0.60 | 0.138 | (0.969)", "0.00 | 0.00 | 0.000 | 0.604", "0.25 | 0.35 | 0.048 | 0.359", "0.50 | 0.71 | 0.194 | 0.166", "0.75 | 1.06 | 0.438 | 0.043", "1.00 | 1.42 | 0.782 | 0.000", "1.45 | 2.06 | 1.664 | 0.155", "1.89 | 2.68 | 2.824 | 0.614", "2.32 | 3.29 | 4.306 | 1.410", "2.77 | 3.93 | 6.172 | 2.608"]}, "host_crystal": {"primitive_cell_Å": ["3.1071 0.0000 0.0000", "-1.5536 2.6908 0.0000", "0.0000 0.0000 4.9789"], "supercell_matrix": [[-4, 0, 0], [1, -2, 2], [2, 5, 0]], "nearest_image_Å": 12.4, "means_over_directions_in_r²SCAN": {"optical_permittivity": 4.24, "static_permittivity": 8.23, "mean_longitudinal_optical_phonon_meV": 113}, "masses_of_one_band_and_valley_in_HSE06": {"electron": {"density_of_states": 0.3, "harmonic_mean": 0.3}, "hole": {"density_of_states": 1.6, "harmonic_mean": 0.64}}}, "run_times": ["HSE06 relaxation and search for lower electronic states in our DFT code, 3 runs (160 atoms): 17 to 31 s each on one H100.", "HSE06 in our DFT code: both charges' relaxations, the points of both curves, and the searches for lower electronic states (160 atoms): 115 s on one H100.", "HSE06 relaxation of the perfect supercell, and band edges in the primitive cell, in our DFT code (160 atoms): 16 s on one H200.", "HSE06 electron–phonon couplings with the band edges in our DFT code (160 atoms): 81 s on one H100.", "DD-r²SCAN in our DFT code: both charges' relaxations, the points of both curves, and the searches for lower electronic states (160 atoms): 173 s on one H100.", "DD-r²SCAN relaxation of the perfect supercell, and band edges in the primitive cell, in our DFT code (160 atoms): 17 s on one H200.", "HISS in our DFT code: both charges' relaxations, the points of both curves, and the searches for lower electronic states (160 atoms): 188 s on one H100.", "HISS relaxation of the perfect supercell, and band edges in the primitive cell, in our DFT code (160 atoms): 34 s on one H200.", "r²SCAN in our DFT code: both charges' relaxations, the points of both curves, and the searches for lower electronic states (160 atoms): 601 s on 32 vCPUs (AMD EPYC 9755).", "r²SCAN relaxation of the perfect supercell, and band edges in the primitive cell, in our DFT code (160 atoms): 12 s on one H200."]}